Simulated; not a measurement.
{"material": "I4/mcm Ta₂Ni(101) on I4/mcm Mo₅Si₃(100)", "family": "joints between two conductors", "design": {"substrate": "Mo5Si3", "film": "Ta2Ni", "fit": 1}, "method": "One abrupt interface between two stoichiometric slabs in vacuum, at 0 K, with the film strained to the substrate. Indices are on the axes of each space group's standard setting. Each crystal was relaxed beforehand in r²SCAN+rVV10 in VASP. The learned potential PET-MAD ranked its faces and endings, and with D3 chose the arrangement, and but for magnetic metals and some other magnets set the film's thinning and inner displacements and each slab's far face, which DFT holds as they are. r²SCAN+rVV10 in our DFT code (PAW, 480 eV, dipole correction) relaxed up to 6 Å on each side of the interface, and the same atoms of each slab alone, for up to three pairs of endings. The values are those of the pair with the highest work of separation less the cost of its two cuts, which is the potential's less what the bare slabs gain in DFT.", "check_against_measurements": {"summary": "The works were compared with published values for 30 pairs. The 6 pairs of solid elements, whose values rest on estimated surface energies, were 0.27 J/m² off (root mean square), but the 24 of a metal on a carbide, nitride or boride, mostly measured as liquid drops and then raised by 28% (the median by which the solid metals' calculated surface energies exceed their liquids' measured surface tensions), were 1.3 J/m² too high on average, and their differences hardly beat predicting none (1.15 against 1.26 J/m²). The work functions of 41 faces, nearly all of elements, were 0.31 eV off, and 0.11 eV too low on average. Works between other compounds, and the distance, are unchecked. About a fifth of the library was added after this comparison: most of its magnets, ordered alloys and semimetals, every crystal of over 24 atoms, and those with Pr, Nd or a noble gas.", "properties": {"work of separation": {"bar": "missed, with an error in a change of 1.18 J/m², against a bar of 0.45 and 1.44 for predicting no change", "least_change_taken_as_resolved": "1.45 J/m²"}, "contact potential": {"bar": "missed, with an error in a change of 0.41 eV, against a bar of 0.30 and 0.82 for predicting no change", "least_change_taken_as_resolved": "0.45 eV"}}}, "warnings": ["Nothing tests how far the two crystals would react in time, or whether this interface could be grown. Other faces, endings or oxygen contents can give very different values."], "substrate": {"formula": "Mo5Si3", "space_group": "I4/mcm", "lattice_lengths_A": [9.634, 9.634, 4.892], "face": "(100)", "cells_in_the_ending": 1, "outer_planes_before_relaxing": "Mo₂, Mo₂Si₂ at 0.7 Å, Mo₂ at 1.5 Å, Si₂ at 2.4 Å", "on_the_relaxed_bare_face": "each element's outermost atom lies at a depth of 0.0 Å for Mo and 0.2 Å for Si", "bare_work_function_eV": 4.32}, "film": {"formula": "Ta2Ni", "space_group": "I4/mcm", "lattice_lengths_A": [6.167, 6.167, 4.831], "face": "(101)", "cells_in_the_ending": 1, "outer_planes_before_relaxing": "Ta, Ni at 0.3 Å, Ta at 0.7 Å, Ta at 1.9 Å", "on_the_relaxed_bare_face": "each element's outermost atom lies at a depth of 0.0 Å for Ta and 0.1 Å for Ni", "note": "The lattice lengths are the unstrained crystal's, and the bare levels the strained film's.", "bare_work_function_eV": 4.47}, "fit": "4 cells of Ta₂Ni(101) on 2 of Mo₅Si₃(100), with [1-1-1] along [001], in 94.3 Å² and 180 atoms; the film is strained by −0.2% and −2.2% in the plane and +1.1% along its normal", "values": {"work_of_separation_J_per_m2": 5.08, "shortest_distance_across_A": 2.36, "contact_potential_eV": 0.16}, "standard_errors": {"work_of_separation_J_per_m2": 0.01, "contact_potential_eV": 0.15, "shortest_distance_across_A": 0.03}, "definitions": {"work_of_separation_J_per_m2": "The energy to part the interface into two relaxed slabs, with the film still strained.", "shortest_distance_across_A": "The shortest distance between an atom of the substrate and one of the film.", "contact_potential_eV": "The film's work function less the substrate's, on the bare faces that join.", "standard_errors": "Rough allowances for tied endings, a field in a slab, charge in r²SCAN's bands or a semimetal's gap on the k-mesh. They aren't statistical, and leave out the method's own error."}, "search": ["the learned potential PET-MAD, with D3's dispersion, relaxed 72 placings of 9 pairs of endings, and has a work of separation of 5.37 J/m² for this one", "Mo₅Si₃ ends, before relaxing and in one cell of its face, in Mo₂, Mo₂Si₂ at 0.7 Å, Mo₂ at 1.5 Å, Si₂ at 2.4 Å", "Ta₂Ni ends, before relaxing and in one cell of its face, in Ta, Ni at 0.3 Å, Ta at 0.7 Å, Ta at 1.9 Å"], "other_endings": ["in the same DFT with Mo₅Si₃ ending in Si₂, Mo₂ at 0.5 Å, Mo₂ at 1.0 Å, Si₂ at 1.6 Å, which ranks 0.04 J/m² behind: contact potential −0.14 eV and work of separation 5.05 J/m², with a bare work function of 4.61 eV for Mo₅Si₃ and Ni–Si nearest across (its joined cell's furthest atom, of Si, moved 1.25 Å; less sure, for a rearranged joined cell)", "in the same DFT with Mo₅Si₃ ending in Si₂, Mo₂ at 0.5 Å, Mo₂ at 1.0 Å, Si₂ at 1.6 Å and Ta₂Ni ending in Ni, Ta at 0.3 Å, Ta at 1.6 Å, Ni at 1.9 Å, which ranks 0.59 J/m² behind: contact potential −0.64 eV and work of separation 4.76 J/m², with a bare work function of 4.61 eV for Mo₅Si₃, a bare work function of 3.97 eV for Ta₂Ni and Ni–Si nearest across (its joined cell's furthest atom, of Ni, moved 2.85 Å; less sure, for a rearranged joined cell and a rearranged bare slab)", "another pair of endings ties with the first, in this ranking or in the potential's alone, so its values could have come first"], "bonding": "shortest distance across 2.36 Å (Ni–Si, the film's atom first); contacts within 1.17 times their covalent radii and 0.7 Å of both atoms' shortest: Ni–Si 2.1 per nm² at 2.36–2.39 Å, Ta–Mo 25.5 per nm² at 2.38–3.18 Å, Ni–Mo 8.5 per nm² at 2.44–2.79 Å, Ta–Si 7.4 per nm² at 2.64–3.23 Å", "structure": {"cell_A": [[4.892, 0.0, 0.0], [0.0, 19.267, 0.0], [0.0, 0.0, 40.32]], "symbols": "Si Si Mo Mo Mo Mo Si Si Mo Mo Mo Mo Si Si Mo Mo Si Si Mo Mo Mo Mo Si Si Mo Mo Mo Mo Si Si Mo Mo Si Si Mo Mo Mo Mo Si Si Mo Mo Mo Mo Si Si Mo Mo Si Si Mo Mo Mo Mo Si Si Mo Mo Mo Mo Si Si Mo Mo Si Si Mo Mo Mo Mo Si Si Mo Mo Mo Mo Si Si Mo Mo Si Si Mo Mo Mo Mo Si Si Mo Mo Mo Mo Si Si Mo Mo Ta Ni Ta Ta Ni Ta Ta Ni Ta Ta Ni Ta Ta Ni Ta Ta Ni Ta Ta Ni Ta Ta Ni Ta Ta Ni Ta Ta Ni Ta Ta Ni Ta Ta Ni Ta Ta Ni Ta Ta Ni Ta Ta Ni Ta Ta Ni Ta Ta Ni Ta Ta Ni Ta Ta Ni Ta Ta Ni Ta Ta Ni Ta Ta Ni Ta Ta Ni Ta Ta Ni Ta Ta Ni Ta Ta Ni Ta Ta Ni Ta Ta Ni Ta", "substrate_atoms": 96, "positions_from_the_learned_potential_A": [[2.43, 1.57, 6.78], [0.0, 8.07, 6.78], [2.45, 4.0, 7.49], [0.0, 5.63, 7.48], [4.89, 0.71, 7.88], [2.45, 8.92, 7.88], [0.01, 3.2, 8.26], [2.45, 6.43, 8.26], [0.0, 7.47, 9.25], [2.45, 2.17, 9.25], [3.67, 4.82, 9.96], [1.22, 4.82, 9.96], [3.67, 0.0, 9.99], [1.22, 0.0, 9.99], [0.0, 2.19, 10.69], [2.45, 7.45, 10.69], [0.0, 6.43, 11.59], [2.45, 3.2, 11.59], [0.0, 8.89, 12.11], [2.45, 0.74, 12.11], [2.45, 5.56, 12.62], [4.89, 4.08, 12.62], [2.45, 8.02, 13.16], [4.89, 1.61, 13.16], [2.45, 2.66, 14.03], [4.89, 6.97, 14.03], [1.22, 0.0, 14.77], [3.67, 0.0, 14.77], [1.22, 4.82, 14.77], [3.67, 4.82, 14.77], [2.43, 6.98, 15.45], [0.03, 2.65, 15.52], [2.51, 1.6, 16.42], [4.83, 8.02, 16.37], [2.49, 4.06, 16.9], [0.01, 5.56, 16.88], [0.14, 0.73, 17.5], [2.29, 8.92, 17.42], [0.12, 3.21, 17.98], [2.49, 6.37, 17.8], [4.74, 7.47, 18.8], [2.73, 2.19, 18.91], [3.78, 4.86, 19.56], [1.29, 4.91, 19.55], [3.93, 19.25, 19.75], [1.49, 19.25, 19.64], [0.56, 2.23, 20.34], [2.21, 7.53, 19.88], [2.43, 11.2, 6.78], [0.0, 17.7, 6.78], [2.45, 13.64, 7.49], [0.0, 15.27, 7.48], [4.89, 10.34, 7.88], [2.45, 18.56, 7.88], [0.01, 12.84, 8.26], [2.45, 16.07, 8.26], [0.0, 17.1, 9.25], [2.45, 11.81, 9.25], [3.67, 14.45, 9.96], [1.22, 14.45, 9.96], [3.67, 9.63, 9.99], [1.22, 9.64, 9.99], [0.0, 11.82, 10.69], [2.45, 17.08, 10.69], [0.0, 16.07, 11.59], [2.45, 12.84, 11.59], [0.0, 18.53, 12.11], [2.45, 10.37, 12.11], [2.45, 15.19, 12.62], [4.89, 13.71, 12.62], [2.45, 17.66, 13.16], [4.89, 11.24, 13.16], [2.45, 12.29, 14.03], [4.89, 16.61, 14.03], [1.22, 9.63, 14.77], [3.67, 9.63, 14.77], [1.22, 14.45, 14.77], [3.67, 14.45, 14.77], [2.46, 16.61, 15.52], [4.87, 12.29, 15.48], [2.41, 11.26, 16.35], [0.05, 17.66, 16.42], [2.42, 13.73, 16.9], [4.88, 15.19, 16.95], [4.75, 10.34, 17.45], [2.57, 18.53, 17.5], [4.77, 12.81, 17.9], [2.43, 16.05, 17.96], [0.05, 17.07, 18.88], [2.19, 11.76, 18.76], [3.64, 14.43, 19.56], [1.21, 14.34, 19.57], [3.38, 9.66, 19.59], [0.89, 9.71, 19.76], [4.38, 11.83, 20.23], [2.42, 16.93, 20.35], [1.06, 3.93, 33.54], [3.51, 3.25, 33.4], [4.77, 1.0, 32.93], [2.23, 1.58, 31.8], [2.3, 4.16, 31.44], [4.72, 3.46, 31.13], [4.77, 0.99, 29.9], [2.33, 0.25, 29.56], [2.39, 2.83, 29.2], [4.76, 3.42, 27.99], [1.16, 1.18, 27.65], [3.61, 0.46, 27.3], [2.38, 2.79, 26.09], [4.82, 2.09, 25.74], [1.2, 19.1, 25.4], [3.54, 0.42, 24.22], [3.59, 3.0, 23.8], [1.11, 2.26, 23.49], [1.06, 19.07, 22.24], [2.36, 3.86, 21.67], [3.32, 1.66, 21.69], [2.29, 18.38, 33.54], [4.74, 17.7, 33.4], [1.1, 15.45, 32.93], [3.45, 16.03, 31.8], [3.52, 18.61, 31.44], [1.05, 17.91, 31.13], [1.1, 15.44, 29.9], [3.55, 14.7, 29.56], [3.61, 17.28, 29.2], [1.09, 17.87, 27.99], [2.38, 15.63, 27.65], [4.83, 14.91, 27.3], [3.61, 17.25, 26.09], [1.18, 16.53, 25.73], [2.5, 14.3, 25.39], [4.87, 14.89, 24.14], [4.85, 17.46, 23.82], [2.43, 16.77, 23.47], [2.53, 14.36, 22.21], [3.61, 18.42, 21.92], [0.06, 16.15, 21.58], [3.51, 13.56, 33.54], [1.07, 12.88, 33.4], [2.32, 10.63, 32.93], [4.68, 11.22, 31.8], [4.74, 13.79, 31.44], [2.27, 13.09, 31.13], [2.32, 10.62, 29.9], [4.77, 9.88, 29.56], [4.84, 12.46, 29.2], [2.31, 13.05, 27.99], [3.6, 10.81, 27.65], [1.16, 10.09, 27.3], [0.01, 12.44, 26.06], [2.48, 11.72, 25.71], [3.8, 9.51, 25.38], [1.3, 10.1, 24.13], [1.34, 12.68, 23.78], [3.85, 11.93, 23.44], [3.93, 9.42, 22.22], [0.11, 13.62, 21.83], [1.74, 11.49, 21.58], [4.73, 8.74, 33.54], [2.29, 8.06, 33.4], [3.55, 5.82, 32.93], [1.01, 6.4, 31.8], [1.07, 8.97, 31.44], [3.5, 8.27, 31.13], [3.55, 5.8, 29.9], [1.1, 5.06, 29.56], [1.17, 7.64, 29.2], [3.54, 8.23, 27.99], [4.82, 5.99, 27.65], [2.39, 5.28, 27.3], [1.23, 7.63, 26.09], [3.67, 6.9, 25.74], [0.02, 4.65, 25.42], [2.4, 5.19, 24.21], [2.57, 7.87, 23.85], [0.14, 7.08, 23.57], [0.02, 4.57, 22.25], [1.43, 8.76, 21.87], [2.74, 6.35, 21.89]], "relaxed_positions_A": [[2.43, 1.57, 6.78], [0.0, 8.07, 6.78], [2.45, 4.0, 7.49], [0.0, 5.63, 7.48], [4.89, 0.71, 7.88], [2.45, 8.92, 7.88], [0.01, 3.2, 8.26], [2.45, 6.43, 8.26], [0.0, 7.47, 9.25], [2.45, 2.17, 9.25], [3.67, 4.82, 9.96], [1.22, 4.82, 9.96], [3.67, 0.0, 9.99], [1.22, 0.0, 9.99], [0.0, 2.19, 10.69], [2.45, 7.45, 10.69], [0.0, 6.43, 11.59], [2.45, 3.2, 11.59], [0.0, 8.89, 12.11], [2.45, 0.74, 12.11], [2.45, 5.56, 12.62], [4.89, 4.08, 12.62], [2.45, 8.02, 13.16], [4.89, 1.61, 13.16], [2.45, 2.66, 14.03], [4.89, 6.97, 14.03], [1.22, 0.0, 14.77], [3.67, 0.0, 14.77], [1.22, 4.82, 14.77], [3.67, 4.82, 14.77], [2.44, 6.99, 15.46], [0.03, 2.65, 15.54], [2.52, 1.58, 16.41], [4.85, 8.03, 16.36], [2.49, 4.04, 16.91], [0.01, 5.57, 16.89], [0.15, 0.74, 17.51], [2.3, 8.88, 17.44], [0.12, 3.23, 18.0], [2.52, 6.34, 17.82], [4.73, 7.45, 18.78], [2.74, 2.17, 18.9], [3.78, 4.83, 19.6], [1.29, 4.91, 19.59], [3.96, 19.23, 19.76], [1.5, 19.23, 19.66], [0.59, 2.23, 20.38], [2.22, 7.53, 19.9], [2.43, 11.2, 6.78], [0.0, 17.7, 6.78], [2.45, 13.64, 7.49], [0.0, 15.27, 7.48], [4.89, 10.34, 7.88], [2.45, 18.56, 7.88], [0.01, 12.84, 8.26], [2.45, 16.07, 8.26], [0.0, 17.1, 9.25], [2.45, 11.81, 9.25], [3.67, 14.45, 9.96], [1.22, 14.45, 9.96], [3.67, 9.63, 9.99], [1.22, 9.64, 9.99], [0.0, 11.82, 10.69], [2.45, 17.08, 10.69], [0.0, 16.07, 11.59], [2.45, 12.84, 11.59], [0.0, 18.53, 12.11], [2.45, 10.37, 12.11], [2.45, 15.19, 12.62], [4.89, 13.71, 12.62], [2.45, 17.66, 13.16], [4.89, 11.24, 13.16], [2.45, 12.29, 14.03], [4.89, 16.61, 14.03], [1.22, 9.63, 14.77], [3.67, 9.63, 14.77], [1.22, 14.45, 14.77], [3.67, 14.45, 14.77], [2.46, 16.62, 15.52], [4.87, 12.29, 15.5], [2.39, 11.24, 16.36], [0.05, 17.67, 16.41], [2.41, 13.71, 16.89], [4.89, 15.19, 16.95], [4.74, 10.36, 17.46], [2.57, 18.52, 17.5], [4.77, 12.82, 17.94], [2.44, 16.05, 17.97], [0.07, 17.05, 18.87], [2.17, 11.78, 18.79], [3.65, 14.44, 19.58], [1.22, 14.36, 19.58], [3.37, 9.68, 19.64], [0.86, 9.7, 19.76], [4.39, 11.84, 20.3], [2.47, 16.91, 20.38], [1.02, 3.99, 33.59], [3.47, 3.3, 33.45], [4.72, 1.06, 32.98], [2.19, 1.64, 31.84], [2.25, 4.21, 31.49], [4.67, 3.51, 31.18], [4.72, 1.04, 29.94], [2.28, 0.31, 29.6], [2.35, 2.88, 29.25], [4.71, 3.47, 28.04], [1.11, 1.24, 27.69], [3.57, 0.52, 27.34], [2.35, 2.84, 26.12], [4.79, 2.13, 25.78], [1.18, 19.16, 25.44], [3.52, 0.45, 24.25], [3.58, 3.02, 23.84], [1.12, 2.29, 23.52], [1.06, 19.12, 22.26], [2.37, 3.88, 21.75], [3.33, 1.69, 21.68], [2.24, 18.44, 33.59], [4.69, 17.75, 33.45], [1.05, 15.51, 32.98], [3.41, 16.09, 31.84], [3.47, 18.66, 31.49], [1.0, 17.96, 31.18], [1.06, 15.49, 29.94], [3.5, 14.76, 29.6], [3.57, 17.33, 29.25], [1.04, 17.92, 28.04], [2.33, 15.69, 27.69], [4.79, 14.97, 27.34], [3.59, 17.3, 26.12], [1.16, 16.57, 25.76], [2.51, 14.35, 25.41], [4.88, 14.91, 24.14], [4.85, 17.49, 23.86], [2.43, 16.82, 23.49], [2.56, 14.4, 22.19], [3.61, 18.48, 21.96], [0.1, 16.22, 21.59], [3.46, 13.62, 33.59], [1.02, 12.94, 33.45], [2.28, 10.69, 32.98], [4.63, 11.28, 31.84], [4.7, 13.85, 31.49], [2.23, 13.15, 31.18], [2.28, 10.68, 29.94], [4.73, 9.94, 29.6], [4.79, 12.52, 29.25], [2.27, 13.11, 28.04], [3.56, 10.87, 27.69], [1.12, 10.15, 27.34], [0.01, 12.49, 26.09], [2.48, 11.77, 25.74], [3.8, 9.55, 25.42], [1.31, 10.13, 24.16], [1.36, 12.72, 23.8], [3.86, 11.98, 23.43], [4.04, 9.45, 22.24], [0.17, 13.66, 21.85], [1.76, 11.46, 21.6], [4.69, 8.8, 33.59], [2.25, 8.12, 33.45], [3.5, 5.87, 32.98], [0.96, 6.46, 31.84], [1.03, 9.03, 31.49], [3.45, 8.33, 31.18], [3.5, 5.86, 29.94], [1.06, 5.12, 29.6], [1.12, 7.7, 29.25], [3.49, 8.29, 28.04], [4.78, 6.05, 27.69], [2.34, 5.33, 27.34], [1.21, 7.68, 26.12], [3.66, 6.95, 25.77], [0.0, 4.69, 25.44], [2.39, 5.23, 24.22], [2.59, 7.91, 23.88], [0.19, 7.11, 23.6], [0.05, 4.58, 22.27], [1.52, 8.78, 21.87], [2.85, 6.38, 21.89]], "largest_force_eV_per_A": 0.071}, "run_times": ["structure search with the learned potential PET-MAD and D3 (180 atoms): 515 s on 16 vCPUs (AMD EPYC).", "r²SCAN+rVV10 relaxation of a slab in our DFT code, 7 runs (84 to 180 atoms): 95 to 1,274 s each on 16 vCPUs (AMD EPYC, Intel Xeon).", "r²SCAN+rVV10 single point of a slab in our DFT code, 3 runs (180 atoms): 330 to 596 s each on 60 vCPUs (AMD EPYC, Intel Xeon).", "r²SCAN+rVV10 single point of a slab in our DFT code, 4 runs (84 to 96 atoms): 57 to 170 s each on 16 vCPUs (AMD EPYC)."]}